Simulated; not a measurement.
{"formula": "La3Mg3IrIn2", "space_group": "P-62m", "property": "electric field gradients and quadrupole couplings", "method": {"name": "r²SCAN", "program": "dft", "known_error": "These runs use the DFT code's usual PAW data, as the ground state did."}, "notes": ["The gradients are for atoms at rest. Vzz is the tensor's principal value of largest size. A coupling is the size of eQVzz/h, for the isotope's tabulated quadrupole moment Q (Stone, IAEA, INDC(NDS)-0833, 2021).", "Spin–orbit coupling is left out, which can move the gradients at and beside Ir and In. In our tests it moved some heavy elements' by next to nothing, and Bi's in Bi₂Se₃ by over half.", "The gradients are those of the magnetic state, whose order, uneven filling of the orbitals or slight distortion can give a site a gradient or an asymmetry that the structure's symmetry forbids. Where it makes a site's atoms differ, the largest is given. An NQR line leaves out the hyperfine field of that order, which would split it."], "caution": "Some of these results are doubtful; see the notes after them.", "structure": {"cell": {"a": 7.547, "c": 4.918}, "sites": [["La", "3f", 0.3764, 0, 0], ["Mg", "3g", 0.7744, 0, 0.5], ["Ir", "1a", 0, 0, 0], ["In", "2d", "1/3", "2/3", 0.5]], "relaxed_in": "r²SCAN", "starting_structure": "a calculated one from the Open Quantum Materials Database"}, "values": {"sites": {"La": {"Vzz_1e21_V_per_m2": 10.5, "asymmetry": 0.33, "isotope": "139La", "quadrupole_coupling_size_MHz": 52.4, "highest_NQR_line_MHz": 11.1}, "Mg": {"Vzz_1e21_V_per_m2": 0.28, "asymmetry": 0.07, "isotope": "25Mg", "quadrupole_coupling_size_MHz": 1.35, "highest_NQR_line_MHz": 0.404}, "Ir": {"Vzz_1e21_V_per_m2": -52.2, "asymmetry": 0.0, "Vzz_axis": "along c", "isotope": "191Ir", "quadrupole_coupling_size_MHz": 1029, "highest_NQR_line_MHz": 515}, "In": {"Vzz_1e21_V_per_m2": -10.4, "asymmetry": 0.0, "isotope": "115In", "quadrupole_coupling_size_MHz": 194, "highest_NQR_line_MHz": 32.3}}}, "ground_state": {"method": "r²SCAN", "program": "dft", "energy_above_hull_meV_per_atom": 43, "magnetic_order": "ferromagnetic", "kind_of_order_is_decided_in_this_method": false}, "notes_on_the_results": {"notes": ["By Löwdin's projections in the DFT code, Ir's d orbitals hold 8.29 electrons, and dxy + dx²−y² − (dxz + dyz)/2 − dz² is −0.11, with z along the axis of Vzz. These counts move charge from anions to cations, so they compare only between sites with like neighbours, and to about 0.03 electron. A positive imbalance makes Vzz more positive, but uneven p orbitals, which aren't counted, often outweigh it.", "The gradient at Ir is less sure than the known error says.", "At La, Mg and In, a coarser mesh of k-points may change the gradient by up to a quarter, or by 0.04 × 10²¹ V/m² where it is small.", "The remaining notes are on the crystal's structure and ground state.", "DFT often gives a metal weak moments that the real one lacks, so this one's may not be real."]}, "run_times": {"this_property": ["r²SCAN single point with electric field gradients (9 atoms, 2,057 k-points, spin-polarised): 4.1 min on 16 vCPUs (Intel Xeon).", "r²SCAN single point with electric field gradients on a coarser k-mesh as a check (9 atoms, 1,053 k-points, spin-polarised): 10 min on 4 vCPUs (Intel Xeon).", "r²SCAN single point (9 atoms, 490 k-points, spin-polarised): 2.5 min on 4 vCPUs (AMD EPYC).", "Together these used 1.9 vCPU-hours."]}}